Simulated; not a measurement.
{"subject": "Diffusion of one H adatom on Fe(110)", "series": ["Adatoms on Fe(110), in which the adatom changes", "H adatoms on metals' bcc (110) faces, in which the substrate's metal changes"], "substrate": "The cell has Fe₆₄ and one adatom, in 9.91 × 9.91 Å at 109°, and is 21.6 Å high. It was cut from the bcc crystal (a = 2.861 Å in RPBE), with close-packed rows along x, and its lowest 32 atoms are held. In RPBE the slab's moments of over 0.3 μB are all parallel. The clean slab was relaxed in each semilocal method, also from one random shake, which found nothing lower by over 0.02 eV. No other reconstruction was tried, whatever the real face does.", "method": {"RPBE": "Plane-wave PAW in the DFT code, with a cutoff of 510 eV (the middle of a smooth one), 3 × 3 k-points centred on Γ, Gaussian smearing of 0.15 eV extrapolated to zero, and a dipole correction. Spin is collinear, with a free moment. Each site and saddle is converged to 0.03 eV/Å on DFT's own forces, and each saddle's DFT curvature along its path is negative or nearly zero, unless a doubt says otherwise. Forces had an SCF tolerance of 1e-6 eV an atom, which is looser than the default. Each energy had the default, and the program's search for lower electronic states. In a magnetic slab that search keeps the order of the slab's moments.", "r²SCAN+rVV10": "Converged in the same way at its own lattice constant (-0.2%), with a cutoff of 510 eV. Its points began at RPBE's, and it had no search of its own for other sites or paths.", "search": "The learned potential PET-OMat-S v1.0.0, corrected to this case's 10 RPBE points, proposed the structures. From 6 unlike places it found 1 site and traced 2 paths between sites. Exchange with the surface's atoms isn't covered. Every energy here is DFT's, but which sites a saddle joins, and the stability of each point in other directions, rest on that corrected potential.", "left_out": "The energies have no zero-point or thermal part, and no spin–orbit coupling. The cell is neutral, and the surface has no defects but those named."}, "known_errors": ["Against 87 measured barriers on flat faces, mostly of metals, r²SCAN+rVV10's median error is 26% (0.08 eV), more often too high than too low, which misses our mark of 20%. Between cases that share an adatom or a substrate and differ by over 0.1 eV, it has the right order in 169 of 186 pairs, with a mean error of 47% of the mean difference. The measurements have errors too, and those of different laboratories sometimes differ severalfold. On the 67 that all three have, the median errors are 25% in r²SCAN+rVV10, 26% in PBEsol and 19% in RPBE.", "Against 26 measured adsorption energies of metal atoms, nearly all on metals, r²SCAN+rVV10's median error is 26% (0.53 eV; always guessing the measured median gives 15%), and it binds too strongly in 21. That misses our mark of 10%.", "A harder search from other starts, begun on another potential, was made for 24 random cases of this sort. It changed none of 31 barriers by over 0.03 eV, and 2 more had a value in only one of the searches. Rearranged structures are only met by chance, and it met one over 0.1 eV below the usual search's lowest in 1 of those cases. In one its lowest site was 1.6 eV (20%) higher.", "In 15 random cases on flat metals, two more layers with a finer k-mesh and more vacuum changed barriers by a mean of 0.01 eV (2% of their mean size) and at most 0.03 eV, and adsorption energies by a mean of 0.04 eV (1% or less of their mean size) and at most 0.14 eV. In 1 case the larger cell gave no barrier. In one more the two cells' lowest sites were unlike structures, 2.8 eV apart.", "In 11 random cases on flat metals, a wider cell changed barriers by a mean of 0.01 eV (3% of their mean size) and at most 0.07 eV, and adsorption energies by a mean of 0.04 eV (1% of their mean size) and at most 0.11 eV. In one more the two cells' lowest sites were unlike structures, 1.1 eV apart."], "meanings": "An adsorption energy is from the clean slab and the free atom, and is negative where the atom binds. A barrier for hopping is the highest saddle on the lowest route that was found from the adatom's lowest site to a copy of it, less that site's energy. A structure counts as rearranged, and not as a site, if an atom of the slab has left its place, or if the adatom lies over 2 Å below where it would touch the slab from above (by covalent radii).", "energies_eV": {"barrier for hopping, in the easiest direction": {"RPBE": 0.162, "r²SCAN+rVV10": 0.201}, "adsorption energy": {"RPBE": -2.889, "r²SCAN+rVV10": -3.145}}, "rates_per_second": {"about": "At 25, 100, 250 and 400 °C, for crossing one copy of that saddle from the site that its barrier counts from, by transition-state theory with no tunnelling or recrossing. Every method takes RPBE's prefactors, which treat the adatom alone, on a held slab, as a quantum harmonic oscillator. The prefactors haven't been checked against measurements, and an error of 0.1 eV in a barrier changes a rate 49-fold at 25 °C and 5.6-fold at 400 °C.", "hopping, in the easiest direction": {"prefactor": "1.2e13, 1.2e13, 1.3e13, 1.3e13 (from vibrations of 21.5, 25.9 and 31.6 THz at the site, and 32.6 and 38.0 THz across the saddle)", "RPBE": "2.1e10, 7.8e10, 3.5e11, 8.1e11", "r²SCAN+rVV10": "4.6e9, 2.3e10, 1.5e11, 4.1e11"}}, "routes_in_RPBE": {"barrier for hopping, in the easiest direction": "Routes of this height span the whole plane. On the corrected potential one of them has 2 moves, of 1.0 and 1.7 Å, and advances by (0.8, -2.3) Å."}, "sites_and_saddles_in_RPBE": {"lowest site": {"place": "a threefold site", "nearest_neighbours_A": "3 Fe at 1.80", "height_over_the_clean_slab's_outermost_atom_A": 0.98, "most_displaced_atom_of_the_slab": "Fe, by 0.02 Å", "adatom's_Bader_charge_e": -0.4, "adatom's_Hirshfeld_moment_muB_along_the_top_layer's": 0.01, "change_in_the_work_function_eV": 0.03, "atoms_around_the_adatom_A": "H 0.00 0.00 0.00; Fe 1.23 -0.87 -0.99; Fe 0.40 1.46 -0.98; Fe -1.24 -0.87 -0.98; Fe -2.09 1.48 -0.99; Fe -0.43 0.30 -3.02; Fe 2.88 1.47 -0.98; Fe -0.43 -3.21 -0.98; Fe 2.06 0.30 -3.01; Fe 0.40 -2.04 -3.01; Fe 3.70 -0.88 -0.98; Fe 2.06 -3.20 -0.98; Fe -0.42 3.80 -0.98; Fe -3.72 -0.87 -0.98; Fe 1.22 2.63 -3.01; Fe -2.07 -2.03 -3.01; Fe -1.25 2.63 -3.01; Fe -2.90 0.30 -3.01"}, "saddle of the hop": {"energy_over_the_lowest_site_eV": 0.162, "place": "a short bridge", "nearest_neighbours_A": "2 Fe at 1.70", "height_over_the_clean_slab's_outermost_atom_A": 1.17, "most_displaced_atom_of_the_slab": "Fe, by 0.02 Å", "adatom's_Bader_charge_e": -0.37, "adatom's_Hirshfeld_moment_muB_along_the_top_layer's": 0.0, "change_in_the_work_function_eV": 0.04, "adatom's_rough_share_of_the_motion_along_the_path": 0.99, "atoms_around_the_adatom_A": "H 0.00 0.00 0.00; Fe -1.23 0.00 -1.17; Fe 1.24 0.00 -1.17; Fe -0.41 -2.33 -1.15; Fe 0.42 2.33 -1.15; Fe -2.08 2.34 -1.17; Fe 2.08 -2.34 -1.17; Fe -0.41 1.17 -3.20; Fe 0.41 -1.17 -3.20; Fe -3.71 0.00 -1.17; Fe -2.89 -2.33 -1.17; Fe 3.71 0.00 -1.17; Fe 2.89 2.33 -1.17; Fe -2.06 -1.16 -3.19; Fe 2.07 1.16 -3.19"}}, "clean_surface": {"work_function_eV": {"RPBE": 4.62, "r²SCAN+rVV10": 4.99}, "top_layer's_d_band_centre_from_the_Fermi_level_eV": {"RPBE": {"Fe": -0.7}}, "largest_Hirshfeld_moment_of_an_atom_muB": {"RPBE": 2.73, "r²SCAN+rVV10": 2.88}}, "free_atom": {"moment_muB": {"RPBE": 1.0, "r²SCAN+rVV10": 1.0}}, "run_times": ["r²SCAN+rVV10 relaxation of a bulk metal in the DFT code (1 atoms): 10 s on 8 vCPUs (AMD EPYC).", "r²SCAN+rVV10 relaxation of a clean slab (64 atoms): 313 s on 16 vCPUs (AMD EPYC).", "RPBE relaxation of a bulk metal in the DFT code (1 atoms): 7 s on 8 vCPUs (AMD EPYC).", "RPBE relaxation of a clean slab, 2 runs (64 atoms): 170 to 349 s each on 16 vCPUs (Intel Xeon).", "search for sites and paths on the learned potential PET-OMat-S v1.0.0 (65 atoms): 57 s on 8 vCPUs (AMD EPYC).", "RPBE single points that steer the search in the DFT code, 3 runs (65 atoms): 10 to 14 s each on one H100.", "search for sites and paths on the learned potential PET-OMat-S v1.0.0, corrected to the DFT points so far, 2 runs (65 atoms): 74 to 88 s each on 8 vCPUs (AMD EPYC).", "RPBE points that settle a minimum, and its search for lower states, in the DFT code (65 atoms): 35 s on one H100.", "RPBE points that settle a saddle, and its search for lower states, in the DFT code, 2 runs (65 atoms): 43 s each on one H100.", "RPBE single point of a clean slab, with the search for lower states, in the DFT code (64 atoms): 21 s on one H100.", "RPBE states of a free atom in the DFT code (1 atoms): 10 s on 8 vCPUs (AMD EPYC).", "RPBE single points for the adatom's vibrations in the DFT code, 2 runs (65 atoms): 29 to 37 s each on one H100.", "r²SCAN+rVV10 single point of a clean slab, with the search for lower states, in the DFT code (64 atoms): 958 s on 16 vCPUs (Intel Xeon).", "r²SCAN+rVV10 states of a free atom in the DFT code (1 atoms): 43 s on 8 vCPUs (AMD EPYC).", "r²SCAN+rVV10 points that settle a minimum, and its search for lower states, in the DFT code (65 atoms): 29 s on one H100.", "r²SCAN+rVV10 points that settle a saddle, and its search for lower states, in the DFT code, 2 runs (65 atoms): 38 to 46 s each on one H100."]}